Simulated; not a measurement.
{"formula": "SrZnO2", "space_group": "Pnma", "property": "core-level binding energy in X-ray photoemission", "of": {"line": "Sr 3d5/2"}, "method": {"name": "HSE06 without the valence electrons' spin–orbit coupling, with a core electron taken out of one atom in a supercell of 64 atoms, and the valence electrons relaxed (ΔSCF)", "program": "dft", "known_error": "In our tests without moments, this calculation in HSE06 put 15 measured lines of elements past Ti too low by 0.4 to 2.8 eV, so only differences between one element's crystals should be set against measurements."}, "notes": ["The hole leaves the supercell charged. The DFT code adds 0.54 eV for its periodic images, with the electrons' permittivity of 3.8 to 4.0 that it gives in r²SCAN.", "Counted from the valence band's top, an energy tells as much of that top as of the atom's charge, and a spectrum that is counted from the Fermi level would lie higher.", "The energies are the calculation's own, with no measured line to set their scale. In the supercell, the DFT code's search for a lower state of the electrons was off. Satellites, vibrations and surfaces are left out.", "The remaining notes are on the crystal's structure and ground state.", "The gap in r²SCAN is typically 20 to 30% too narrow, by our tests."], "caution": "The crystal's structure or ground state is in some doubt; see the notes after the results.", "structure": {"cell": {"a": 5.818, "b": 3.337, "c": 11.331}, "sites": [["Sr", "4c", 0.1924, 0.25, 0.131], ["Zn", "4c", 0.2934, 0.25, 0.8688], ["O", "4c", 0.0489, 0.25, 0.7418], ["O", "4c", 0.2619, 0.25, 0.4585]], "relaxed_in": "r²SCAN", "starting_structure": "a measured one from the Crystallography Open Database"}, "values": {"binding_energy_from_the_valence_band_top_eV": 129.7, "counted_from": "the valence band's top"}, "ground_state": {"method": "r²SCAN", "program": "dft", "energy_above_hull_meV_per_atom": 0, "magnetic_order": "none"}, "notes_on_the_results": {"notes": ["The same calculation in plain r²SCAN gives 131.81 eV. Part of that difference is the core's own, and alike in all of the element's crystals.", "The remaining notes are on the crystal's structure and ground state.", "Learned potentials relaxed some other structures of this formula and put them higher, and DFT didn't calculate them, so one may still be lower."]}, "run_times": {"this_property": ["HSE06 single point (16 atoms, 16 k-points): 13 s on 16 vCPUs (AMD EPYC).", "r²SCAN DFPT permittivity and Born charges with their ground state (16 atoms, 80 k-points, further k-points of its own for the field's response): 21 s on 16 vCPUs (Intel Xeon).", "pydefect, image-charge correction: 3 s on 4 vCPUs (AMD EPYC).", "HSE06 ΔSCF core-level binding energy from a ground state and a spin-polarised core-hole run (64 atoms, 4 k-points): 17 min on 16 vCPUs (Intel Xeon).", "r²SCAN single point (16 atoms, 16 k-points): 7 s on 4 vCPUs (AMD EPYC).", "r²SCAN ΔSCF core-level binding energy from a ground state and a spin-polarised core-hole run (64 atoms, 4 k-points): 78 s on 16 vCPUs (Intel Xeon).", "Together these used 5.1 vCPU-hours."]}}